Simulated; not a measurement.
{"formula": "C7H3AgN2O2S", "space_group": "P2_1/c", "property": "orbital make-up of the electronic states", "method": {"name": "r²SCAN+rVV10, with Löwdin's projections of the states", "program": "our DFT code", "known_error": "In our tests on 61 crystals, our DFT code and VASP agreed within 0.05 eV on a centre and 1 point on a share nine times in ten, but another choice of orbitals often changes a share by 10 to 60% of itself, and typically moves a centre by 0.1 eV, or by 0.3 for an early metal's d and 0.7 for a metal's p."}, "notes": ["Our DFT code projects the states on free atoms' orbitals, made orthogonal by Löwdin's method, and our own script averages over energy, so counts and shares are approximate.", "A shell's centre is the mean energy of the middle 80% of its filled states, over all its element's atoms, and its marks are the means around their 10% and 90% points. Its count includes its share of the bonds, so a formally empty shell has one too.", "Energies are from the valence-band top, and states are counted down to −12 eV. A shell may have gaps between its marks, so its centre is a mean and needn't be a level. Weight in a distant band can pull a mark far out, and the centre too.", "The shares of the highest filled and the lowest empty state are means over any states that are degenerate with them. Those within 0.3 eV can differ, since a flatter band nearby can outweigh that state.", "The rest of the states lies in shells that aren't named, such as most elements' outer s, or in no orbital, as between the atoms. Most metals' empty p shells aren't projected on, so their neighbours' counts and shares take in part of that weight.", "The remaining notes are on the crystal's structure and ground state.", "r²SCAN+rVV10 puts Cu's and Ag's filled d levels too high, so such a compound's gap is typically 0.6 to 1.1 eV too narrow, and can close."], "caution": "Some of these results are doubtful; see the notes after them.", "structure": {"cell": {"a": 5.607, "b": 14.731, "c": 8.632, "beta": 96.2}, "sites": [["Ag", "4e", 0.2255, 0.0451, 0.0537], ["C", "4e", 0.1556, 0.5988, 0.2718], ["C", "4e", 0.3126, 0.2173, 0.4971], ["C", "4e", 0.3211, 0.125, 0.4732], ["C", "4e", 0.3386, 0.6398, 0.1799], ["C", "4e", 0.3476, 0.7338, 0.1574], ["C", "4e", 0.4779, 0.2282, 0.929], ["C", "4e", 0.5086, 0.5874, 0.1162], ["O", "4e", 0.0258, 0.6539, 0.3374], ["O", "4e", 0.1422, 0.5137, 0.2797], ["N", "4e", 0.3428, 0.6009, 0.6341], ["N", "4e", 0.4899, 0.1357, 0.9375], ["H", "4e", 0.1833, 0.2487, 0.5649], ["H", "4e", 0.196, 0.0808, 0.5242], ["H", "4e", 0.5046, 0.5149, 0.1368], ["S", "4e", 0.1793, 0.6801, 0.7201]], "relaxed_in": "r²SCAN+rVV10", "starting_structure": "a measured one from the Crystallography Open Database"}, "values": {"filled_shells": {"Ag 4d": {"electrons_per_atom": 9.9, "centre_eV": -1.78, "lower_mark_eV": -3.4, "upper_mark_eV": -0.5}, "C 2p": {"electrons_per_atom": 2.6, "centre_eV": -5.5, "lower_mark_eV": -10.2, "upper_mark_eV": -1.6}, "O 2p": {"electrons_per_atom": 4.7, "centre_eV": -3.35, "lower_mark_eV": -7.0, "upper_mark_eV": -0.6}, "N 2p": {"electrons_per_atom": 3.2, "centre_eV": -5.23, "lower_mark_eV": -9.4, "upper_mark_eV": -1.4}, "H 1s": {"electrons_per_atom": 0.7, "centre_eV": -6.15, "lower_mark_eV": -10.1, "upper_mark_eV": -3.9}, "S 3p": {"electrons_per_atom": 3.5, "centre_eV": -4.23, "lower_mark_eV": -9.0, "upper_mark_eV": -1.2}}, "shares_within_0.3_eV_of_the_valence_band_top_percent": {"Ag 4d": 43, "O 2p": 32, "N 2p": 11, "C 2p": 3, "S 3p": 3, "the rest": 6}, "shares_within_0.3_eV_of_the_conduction_band_bottom_percent": {"N 2p": 45, "C 2p": 36, "S 3p": 11, "O 2p": 3, "Ag 4d": 1, "the rest": 5}, "shares_of_the_highest_filled_state_percent": {"Ag 4d": 41, "O 2p": 34, "N 2p": 13, "S 3p": 3, "C 2p": 3, "the rest": 6}, "shares_of_the_lowest_empty_state_percent": {"N 2p": 45, "C 2p": 36, "S 3p": 8, "O 2p": 4, "the rest": 6}}, "ground_state": {"method": "r²SCAN+rVV10", "program": "our DFT code", "energy_above_hull_meV_per_atom": 300, "magnetic_order": "none"}, "notes_on_the_results": {"notes": ["What a shell has below the lowest energy that is counted, as in the 2s bands of N, O and F, is left out, so its count can be short. That limit may run through a band here, so the marks and centres of C 2p and H 1s may depend on it."]}, "run_times": {"this_property": ["Our DFT code, r²SCAN+rVV10 single point with density of states (64 atoms, 45 k-points, 280-point k-mesh for the density of states): 2.5 min on 16 vCPUs (AMD EPYC)."]}}